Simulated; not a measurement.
{"formula": "CaMg14Zr", "space_group": "P4/mmm", "property": "plasma frequency and Fermi velocity", "method": {"name": "r²SCAN", "program": "The DFT code and BoltzTraP2 26.3.1", "known_error": "In our tests on 28 metals, its plasma frequencies missed the measured ones by 13% in the median and were mostly too high, most of all in the magnets Fe and FeSn, at 1.7 and 2.6 times the measured."}, "notes": ["BoltzTraP2 interpolated the bands from 935 irreducible k-points. The sums over the Fermi surface are at 300 K, without spin–orbit coupling. The plasma frequency is Drude's, unscreened. All electrons are taken to have one mean free path λ, which isn't calculated. Correlations that make electrons heavier are left out."], "values": {"plasma_frequency_eV": 3.63, "rms_fermi_velocity_1e5_m_per_s": 4.81, "resistivity_times_mean_free_path_1e-16_ohm_m2": 19.6, "lowest_plasma_frequency_eV": 3.42, "highest_plasma_frequency_eV": 3.72, "resistivity_times_mean_free_path_along_best_axis_1e-16_ohm_m2": 18.5, "resistivity_times_mean_free_path_along_worst_axis_1e-16_ohm_m2": 22.5}, "structure": {"cell": {"a": 6.802, "c": 8.051}, "sites": [["Ca", "1a", 0, 0, 0], ["Mg", "1b", 0, 0, 0.5], ["Mg", "1d", 0.5, 0.5, 0.5], ["Mg", "2e", 0, 0.5, 0.5], ["Mg", "2f", 0, 0.5, 0], ["Mg", "8r", 0.2601, 0.2601, 0.2596], ["Zr", "1c", 0.5, 0.5, 0]], "relaxed_in": "r²SCAN", "starting_structure": "a calculated one from the Alexandria database"}, "ground_state": {"method": "r²SCAN", "program": "dft", "energy_above_hull_meV_per_atom": 45, "magnetic_order": "none"}, "notes_on_the_results": {"notes": ["The plasma frequency is 3.72 eV in the ab plane and 3.42 along c, with a root mean square of 3.63. On their own k-mesh, these sums have 0.51 states per eV and atom at the Fermi level.", "The resistivity times λ is 18.5 × 10⁻¹⁶ Ω m² in the ab plane and 22.5 along c, with a harmonic mean of 19.6."]}, "run_times": {"this_property": ["r²SCAN single point with band energies, 9 runs (16 atoms, 128 k-points): from 7 s (bands at 30 k-points) to 45 s (bands at 935 k-points) on 16 vCPUs (AMD EPYC), summing to 3.3 min.", "BoltzTraP2, band interpolation and Boltzmann transport, 5 runs (16 atoms, 8 bands): from 3 s (30 irreducible k-points) to 12 s (935 irreducible k-points) on 4 vCPUs (Intel Xeon), summing to 33 s.", "Together these used 56 vCPU-minutes."]}}